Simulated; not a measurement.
{"formula": "BaBiZnF7", "space_group": "P2_1/c", "property": "Bader charges", "method": {"name": "r²SCAN, with Bader's analysis of the density", "program": "our DFT code", "known_error": "In our tests on over 100 crystals, our DFT code's and VASP's mean charges of an element differed by 0.01 e in the median, and by about 0.3 e at most, in perchlorates, where our DFT code's match a calculation with all the electrons."}, "notes": ["A Bader charge is not an oxidation state: in a salt it's usually smaller, and in an alloy it also counts how the atoms share the space.", "Our own script averages the atoms' charges, and gives any maximum of the density on a bond between two like atoms of a non-metal or metalloid to those atoms.", "The values leave out spin–orbit coupling.", "The remaining notes are on the crystal's structure and ground state.", "Without spin–orbit coupling, the gap in r²SCAN of a compound of Pb, Bi or Po can be far wider than the real one, as it is in PbTe and Bi₂Te₃.", "With spin–orbit coupling a gap in r²SCAN is usually too narrow, so it needn't be nearer the real one than the gap without."], "caution": "The crystal's structure or ground state is in some doubt; see the notes after the results.", "structure": {"cell": {"a": 5.61, "b": 10.95, "c": 9.645, "beta": 93.61}, "sites": [["Ba", "4e", 0.2499, 0.1564, 0.0274], ["Bi", "4e", 0.2734, 0.5766, 0.1365], ["Zn", "4e", 0.2109, 0.6485, 0.7893], ["F", "4e", -0.0002, 0.2059, 0.2761], ["F", "4e", 0.0946, 0.5513, 0.6335], ["F", "4e", 0.0833, 0.1142, 0.5912], ["F", "4e", 0.3187, 0.7289, 0.9705], ["F", "4e", 0.3518, 0.0048, 0.3865], ["F", "4e", 0.3934, 0.5173, 0.3484], ["F", "4e", 0.4843, 0.7564, 0.7244]], "relaxed_in": "r²SCAN", "starting_structure": "a calculated one from the Materials Project"}, "values": {"mean_charges_e": {"Ba": 1.77, "Bi": 2.26, "Zn": 1.5, "F": -0.79}, "mean_basin_volumes_Å3": {"Ba": 24.2, "Bi": 16.4, "Zn": 8.7, "F": 14.1}}, "ground_state": {"method": "r²SCAN", "program": "our DFT code", "energy_above_hull_meV_per_atom": 31, "magnetic_order": "none"}, "notes_on_the_results": {"notes": ["The remaining notes are on the crystal's structure and ground state.", "The crystal's relaxation moved far from the starting structure.", "The ground state's band edges weren't searched for again with spin–orbit coupling, so its gap with that may be too wide."]}, "run_times": {"this_property": ["Our DFT code, r²SCAN single point with Bader charges (40 atoms, 64 k-points): 32 s on 16 vCPUs (Intel Xeon)."]}}